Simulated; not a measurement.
{"formula": "Na3MnCr2S6", "space_group": "C2/m", "property": "magnetic ground state among collinear orders", "method": {"name": "r²SCAN", "program": "dft", "known_error": "On insulators without a U in our tests, it told rightly whether a magnet has a net moment or is an antiferromagnet in 124 of 135, missed measured ordered moments by 0.4 μB on average, and gave an order to 9 of 22 that really have none. Its competing phases and elements may have used any of our builds. Put on one zero, their energies agreed within 0.13 meV per atom in nine of ten, but about one magnetic run in fifty ended in another state."}, "notes": ["The moments are spins alone, and a site's is that within a sphere whose radius is about 0.4 of its atom's shortest bond.", "A label such as S2 counts that element's sites, in the structure's order."], "caution": "Some of these results are doubtful; see the notes after them.", "structure": {"cell": {"a": 6.291, "b": 10.663, "c": 6.827, "beta": 108.58}, "sites": [["Na", "2a", 0, 0, 0], ["Na", "4g", 0, 0.3352, 0], ["Mn", "2d", 0, 0.5, 0.5], ["Cr", "4h", 0, 0.1651, 0.5], ["S", "4i", 0.2215, 0, 0.7127], ["S", "8j", 0.2337, 0.334, 0.6965]], "relaxed_in": "r²SCAN", "starting_structure": "a calculated one from the Alexandria database"}, "values": {"magnetic_order": "ferromagnetic", "kind_of_order_is_decided_in_this_method": false, "net_moment_μB_per_formula_unit": 10.0, "magnetisation_T": 0.54, "site_moments_μB": {"Mn": 3.77, "Cr": 2.8, "S2": -0.08}, "list_of_orders": [{"order": "parallel spins", "energy_meV_per_magnetic_atom": 0}, {"order": "spins opposed in none of the Cr–Cr pairs at 3.52 Å, none of the Cr–Mn pairs at 3.57 Å, all at 6.78 Å and all of the Mn–Mn pairs at 6.83 Å", "energy_meV_per_magnetic_atom": 0.2}, {"order": "spins opposed in half of the Cr–Cr pairs at 3.52 Å, half of the Cr–Mn pairs at 3.57 Å, 3/4 at 6.78 Å and all of the Mn–Mn pairs at 6.83 Å", "energy_meV_per_magnetic_atom": 4.9}, {"order": "spins opposed in all of the Cr–Cr pairs at 3.52 Å, all of the Cr–Mn pairs at 3.57 Å, half at 6.78 Å and none of the Mn–Mn pairs at 6.83 Å", "energy_meV_per_magnetic_atom": 14.5}, {"order": "Cr opposed to Mn (spins opposed in none of the Cr–Cr pairs at 3.52 Å, all of the Cr–Mn pairs at 3.57 Å, all at 6.78 Å and none of the Mn–Mn pairs at 6.83 Å)", "energy_meV_per_magnetic_atom": 19.8}]}, "ground_state": {"method": "r²SCAN", "program": "dft", "energy_above_hull_meV_per_atom": 18}, "notes_on_the_results": {"notes": ["By their coarse meshes of k-points, the list's energies can be several meV off.", "The magnetic order is undecided, since the lowest states are too close to rank with confidence. One of them has opposed spins and no net moment, and the values are for another.", "This is the lowest state found from 14 collinear starts. The list's distances and energies, per Mn or Cr atom, are from rougher runs with fewer k-points, on the structure relaxed from parallel spins. With the full k-points, and relaxed only where that promised a gain, the best other state lies 0.2 meV per Mn or Cr atom higher. The gap depends on the order: in r²SCAN and on the same k-points, another state, with opposed spins and no net moment, has a gap that is 0.23 eV wider. The list leaves out further states, from +8.9 up.", "Calculated moments can open a gap as narrow as this crystal's in one that is really a metal, as r²SCAN's do in TaSe₂, though a real gap may also be wider."]}}